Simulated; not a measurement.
{"formula": "BaTa4O6", "space_group": "P4/mmm", "property": "optical response and colour of a metal", "method": {"name": "r²SCAN", "program": "dft", "known_error": "In our tests on 21 metals, its reflectance near 633 nm missed the measured one by 4 percentage points in the median, but by 19 to 28 in copper, TiN and AuAl₂, and in an earlier test by 38 in VN."}, "notes": ["The spectrum is that of independent particles, without local fields or spin–orbit coupling. The free electrons' damping isn't calculated, but taken as 0.1 eV. The transitions between bands are smeared by 0.1 eV, and their lifetimes, which would smooth peaks and dips, are left out.", "A reflectance is a flat surface's at normal incidence, and the colour is that of its mirror reflection in daylight. They and ε are means over polarisations. The film is free-standing and has that mean ε, and the sunlight is AM1.5G. The sphere is far smaller than the wavelength, and a value for a range is a mean over photon energy. The dip is the lowest clear local minimum from 390 to 750 nm, and its place is only rough.", "The lowest plasmon is taken as the first energy at which ε₁ rises through zero with an ε₂ under 2, or under 5 if that zero is sharp. The strongest peak of energy loss can lie far higher. Over 8 eV ε₁ often grazes zero, so the plasmon can be many eV wide, and another zero could have counted. Its energy hasn't been tested against measurement."], "values": {"unscreened_plasma_energy_of_free_electrons_eV": 3.3, "least_unscreened_plasma_energy_over_polarisations_eV": 2.76, "polarisation_of_plasmon_and_onset": "across c", "lowest_plasmon_eV": 11.08, "interband_onset_eV": null, "reflectance_percent": {"450 nm": 38, "550 nm": 37, "633 nm": 37, "650 nm": 38}, "permittivity_at_633_nm": {"ε1": 7.3, "ε2": 9.3}, "dip_in_reflectance": {"wavelength_nm": 400, "reflectance_percent": 28}, "interband_ε2": {"0.5 eV": 3.4, "0.75 eV": 5.0, "1 eV": 2.9, "1.25 eV": 4.9, "1.5 eV": 7.7, "2 eV": 9.2, "3 eV": 6.0, "5 eV": 3.7}, "colour_CIELAB": {"L*": 68, "a*": -2, "b*": 0, "C*": 2}, "sunlight_absorbed_by_an_opaque_piece_percent": 63, "daylight_through_a_10_nm_film_percent": 39, "width_of_hyperbolic_range_eV": 0.0, "absorption_of_a_small_sphere_in_water_um2_per_um3": {"400 to 700 nm": 17, "700 to 1350 nm": 6.0}, "mean_interband_ε2_from_800_to_2500_nm": 4.7}, "structure": {"cell": {"a": 4.182, "c": 8.185}, "sites": [["Ba", "1a", 0, 0, 0], ["Ta", "2e", 0, 0.5, 0.5], ["Ta", "2h", 0.5, 0.5, 0.2553], ["O", "1b", 0, 0, 0.5], ["O", "1c", 0.5, 0.5, 0], ["O", "4i", 0, 0.5, 0.2411]], "relaxed_in": "r²SCAN", "starting_structure": "a calculated one from the Alexandria database"}, "ground_state": {"method": "r²SCAN", "program": "dft", "energy_above_hull_meV_per_atom": 18, "magnetic_order": "none"}, "notes_on_the_results": {"notes": ["The free electrons' plasma energy is 3.30 eV (3.5 across c and 2.8 along c). The plasmon is given for light polarised across c, where the crystal conducts best. That polarisation's ε₁ first rises through zero at 0.94 eV, but with an ε₂ of 5.3 that is too damped to count as a plasmon. The lowest zero that is sharp, or has little loss, is the plasmon at 11.08 eV.", "Up to 8 eV, the mean ε₂ of the transitions between bands has local peaks of 5.2 at 0.7 eV, 12 at 2.4 eV, 7.7 at 3.3 eV and 6.6 at 6.6 eV. For light polarised across c, the ε₂ of the transitions between bands is already over 1 at 0.3 eV, the lowest energy that is looked at, so no onset is given. A clear window, in which it stays under 1 just above the plasmon, is looked for only where the plasmon lies under 5 eV.", "At 633 nm, depending on the polarisation, it reflects 39% across c and 35% along c, a contrast of 4 points.", "Between 0.5 and 5 eV, a small sphere of it in water absorbs with its most prominent peak at 3.99 eV, where its cross-section for each volume is 52 μm² per μm³ and ε is −0.67 + 4.7i for the polarisation that absorbs most. The sphere's plasmon needs ε₁ near −3.5 and a small ε₂.", "From 3.78 eV to 4.09 eV, ε₁ is negative for one polarisation and positive for another, and that is the widest of several such stretches. But to count as hyperbolic it has to be larger in size than ε₂ in both, and no such range is 0.05 eV wide. Within that stretch it comes nearest at 3.92 eV, where ε is −0.97 + 5.6i across c and 3.7 + 4.2i along c."]}, "run_times": {"this_property": ["r²SCAN single point with independent-particle optics (11 atoms, 432 k-points, 71 empty bands): 27 min on 4 vCPUs (AMD EPYC)."]}}